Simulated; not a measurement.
{"step": "MoH2Cp2* + H* → MoH2(Cp)* + CpH*", "abbreviations": {"CpH": "cyclopentadiene, C5H6", "Cp": "cyclopentadienyl, C5H5"}, "face": "Mo₅Si₃(110)", "about": "Part of a network of reactions for the thermal atomic layer deposition of Mo5Si3 on itself. The slab was cut from the crystal at rev-vdW-DF2's lattice (a = 9.661, c = 4.905 Å), and is 6.8 Å thick, with its lowest 39% of atoms held and Si outermost. In rev-vdW-DF2 it had the lowest surface energy of 18 endings of 3 low-index faces that aren't polar, each in its smallest cell, at chemical potentials midway between those of the film's equilibria with its two neighbouring solids. In rev-vdW-DF2's tests of this slab with Cl, CO and an adatom, a finer k-mesh than the energies' moved an energy of adsorption by up to 0.01 eV (0.7%), a wider cell (where the site was the same) by 0.010 eV (0.5%), and more held layers by 0.11 eV (5.8%), where the percentages are of those energies' mean size.", "method": "Plane-wave PAW DFT in our DFT code. rev-vdW-DF2 made the structures and vibrations, from starts that learned potentials proposed, and r²SCAN+rVV10, optB88-vdW and RPBE are single points on those structures. optB88-vdW is close kin to rev-vdW-DF2, so their agreement shows little, and RPBE has no dispersion, so it binds large fragments too weakly. A star marks what is adsorbed. Each fragment is alone in its cell on a clean face, where a film that grows is crowded and rough. Energies are electronic, with no zero-point energy unless they say so. The slab is Mo50Si40, with its lowest 35 atoms held, in a cell of 1.68 nm² by 25 Å, with a dipole correction. Its k-mesh is 2×2 shifted for structures and 3×3 shifted for energies, which are extrapolated from a Gaussian smearing of 0.2 eV. Each energy had a search for lower electronic states. rev-vdW-DF2's also tested for a magnet, and the other methods have spin only where it found one. Wavenumbers are with the slab held still, so by the reduced mass the stretch of a bond to one of its atoms is too low, by up to about half where that atom is much the lighter. Reactants and products are each at their lowest found, and apart, from runs that aren't among those timed here. For a metal complex that any cycle doses, a whole silane, H2, O2, O3 and N2O, that is only among the forms in which it lands from the gas. Atoms count as bonded within 1.22 times the sum of their covalent radii plus 0.1 Å, and hollows of different stacking aren't told apart.", "search": "The learned potential PET-MAD began 192 scans, and refined the lowest. Another learned potential climbed from 32 copies of the lowest tops. DFT tried 2 of the lowest paths, and a lower one may exist. Moves between sites and conformers are taken to be faster than the step. One calculator jumped between all these structures, which is the likely cause of any warning on its trajectory's energy. This is a second and harder search, whose top is given in place of the first one's.", "known_errors": ["Against 15 barriers of small molecules on Ru, Rh, Ir and NiAl, derived from measurements (three are those of functionals that match molecular beams, one of them RPBE), the mean absolute error was 0.41 eV (46% of the mean size) in rev-vdW-DF2, 0.50 (55%) in r²SCAN+rVV10, 0.35 (39%) in optB88-vdW and 0.16 (18%) in RPBE. On average rev-vdW-DF2 put the 7 from the gas 0.56 eV (77%) too low, the 5 splittings on the surface 0.29 eV (31%) too low and the 3 recombinations 0.28 eV (22%) too high. In rev-vdW-DF2, 29 differences between them of over 0.2 eV (0.87 on average) were 58% off, and 86% had the right sign. So rev-vdW-DF2 missed our pass mark (0.2 eV and 25%, with differences under 50% off and 85% right in sign). RPBE met it. Trends between faces are barely tested. No measured case had a halogen, a precursor or a large ligand, or was on Mo or a silicide.", "In all 26 whole reactions that were checked against tabulated enthalpies (of metal halides, carbonyls and RuO₄), all four methods put the way from the gaseous precursor to the film too far uphill, by a mean 1.6 to 1.9 eV a molecule (47% to 57% of the mean size). Their spread doesn't show this error, and how it's shared among the steps is unknown.", "A random 162 steps were searched again on PET-MAD alone, about three times as hard and from another seed. In rev-vdW-DF2 its top was over 0.1 eV lower (about 14% of a typical barrier) in 24, and that much higher in 11. Only 10 of the lower ones were converged saddles that lead to the products, and those were at most 0.5 eV lower.", "As a test of the program alone, VASP made r²SCAN+rVV10 single points on the same structures for 1099 steps of smaller fragments without spin. Its barriers differed from our DFT code's by a mean 0.004 eV (0.6% of their mean size), and by at most 0.03."], "outcome": "On the lowest proposed path DFT couldn't converge this step's saddle, so the barrier is only an estimate, which may be too high or too low. The top is no stationary point: DFT relaxed it with its reacting coordinates held where PET-MAD's path was highest, and with springs on any other bond within the adsorbate that was about to part. ", "reaction_energy_eV": {"rev-vdW-DF2": -1.83, "r²SCAN+rVV10": -1.92, "optB88-vdW": -1.65, "RPBE": -1.75, "range": "0.27 eV, 15% of their mean size (0.27 eV without RPBE)", "signs": "agree"}, "in_rev-vdW-DF2": {"apart": {"MoH2Cp2*": "H to 1 Mo (×2)", "H*": "H to 2 Mo", "MoH2(Cp)*": "Mo to 3 Mo and 3 Si; H to 1 Mo (×2)", "CpH*": "C to 1 Mo (×2); C to 1 Si (×2)"}, "at_the_top": {"bonds_to_the_slab_Å": {"Mo1–Si(s)": [2.43, 2.74, 2.78], "Mo1–Mo(s)": [2.95, 3.06, 3.12], "C6–Si(s)": [1.95], "C8–Si(s)": [1.95], "H22–Mo(s)": [1.89], "H23–Mo(s)": [1.85], "H24–Mo(s)": [1.88, 1.91]}, "own_bonds_Å": {"Mo1–C2": 2.46, "Mo1–C4": 2.4, "C2–C4": 1.42, "C4–C6": 1.51, "C6–C8": 1.58, "Mo1–C10": 2.61, "C2–C10": 1.39, "C8–C10": 1.49, "Mo1–C14": 2.33, "C12–C14": 1.47, "C14–C16": 1.46, "C16–C18": 1.38, "C12–C20": 1.38, "C18–C20": 1.44, "Mo1–H22": 1.9, "Mo1–H23": 1.92}, "bader_charge_e": -1.76, "bader_charges_e": {"Mo1": 0.89, "C2": -0.09, "C4": -0.15, "C6": -0.56, "C8": -0.55, "C10": -0.11, "C12": -0.08, "C14": -0.25, "C16": -0.06, "C18": -0.06, "C20": -0.06}, "work_function_eV": {"clean": 4.94, "with_it": 4.53}, "d_band_centre_of_the_bonded_atoms_when_clean_eV": -0.34, "largest_move_of_a_slab_atom_Å": 0.22, "wavenumbers_cm-1": "43 55 74 81 105 133 152 164 180 193 201 236 258 298 426 489 512 527 562 589 611 625 687 694 719 741 765 801 804 815 824 857 866 887 904 939 965 968 981 1000 1018 1022 1026 1038 1062 1074 1082 1104 1148 1157 1202 1207 1255 1271 1280 1326 1353 1361 1369 1390 1425 1488 2927 2950 2967 3099 3107 3109 3120 3121 3129 3139"}}, "notes": ["MoH2Cp2* is taken as it lands from the gas, with no full bond from its Mo to the slab. A form with one may be much lower, and may be the one in which it lands on another face.", "Whatever has over nine atoms other than H is in a wider cell than the rest. Each energy is taken against its own cell's clean slab.", "Past the top further bonds part, to give Mo(Cp)* + CpH* + 2 H*, so the path doesn't end at the equation's products, and any backward rate follows only from detailed balance."], "run_times": ["a search for a fragment's poses with the learned potential PET-MAD (113 atoms): 4,606 s on 16 vCPUs (Intel Xeon).", "a search for a step's saddles with the learned potential PET-MAD (114 atoms): 10,805 s on 16 vCPUs (Intel Xeon).", "rev-vdW-DF2 search for a saddle and its ends in our DFT code, with the learned potential PET-MAD choosing the steps (114 atoms): 12,195 s on 16 vCPUs (Intel Xeon).", "rev-vdW-DF2 relaxation of a slab in our DFT code (90 atoms): 49 s on 16 vCPUs (AMD EPYC).", "rev-vdW-DF2 single point on a slab in our DFT code, with a search for lower electronic states, 3 runs (90 to 114 atoms): 79 to 846 s each on 16 vCPUs (AMD EPYC, Intel Xeon).", "r²SCAN+rVV10 single point on a slab in our DFT code, with a search for lower electronic states, 2 runs (90 to 114 atoms): 182 to 470 s each on 16 vCPUs (AMD EPYC, Intel Xeon).", "optB88-vdW single point on a slab in our DFT code, with a search for lower electronic states, 2 runs (90 to 114 atoms): 164 to 248 s each on 16 vCPUs (Intel Xeon).", "RPBE single point on a slab in our DFT code, with a search for lower electronic states, 2 runs (90 to 114 atoms): 86 to 232 s each on 16 vCPUs (AMD EPYC, Intel Xeon).", "searches for saddles and their ends with a learned potential, and not DFT (114 atoms): 33 s on one shared H100.", "rev-vdW-DF2 force constants of an adsorbate by finite differences in our DFT code, 4 runs (114 atoms): 1,055 to 1,663 s each on 16 vCPUs (Intel Xeon)."]}